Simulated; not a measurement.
{"material": "Dy on BeTe(001)", "family": "semiconductors under one contact", "design": {"semiconductor": "BeTe", "face": "(001)", "contact": "Dy"}, "name": "Dy on BeTe(001)", "semiconductor": "BeTe", "semiconductor_face": "(001)", "contact": "Dy", "contact_structure": "hcp", "contact_space_group": "P6_3/mmc", "spin": "none, so any magnetic order is left out", "terminating_element": null, "segregated_element": null, "method": "Periodic cells of alternating semiconductor and contact, each with two interfaces and its own orientation of the contact, which takes the strain. The learned potential PET-MAD chose each cell's endings and arrangement. Our DFT code then relaxed all but the semiconductor's middle in r²SCAN (PAW, 480 eV). A barrier joins r²SCAN's Fermi level to the bulk's HSE06 band edges through the electrostatic potential in that middle, with spin–orbit coupling in the valence edge. It and the interface energy are means of the cell's two interfaces. The interface energy is against the bulk semiconductor and the strained contact, whose strain energy is the learned potential's, at the chemical potentials given, and against the pure element for any added atoms. A relaxation has settled once its forces are under 0.12 eV/Å and the next step promises under 0.03 eV, or once they are under 0.35 eV/Å and two steps have gained under 0.03 eV.", "check_against_measurements": {"summary": "The calculated electron barriers were compared with 84 published values, for cleanly laid metals and a few silicides on 16 semiconductors, and their difference between two semiconductors under one contact was 0.42 eV off (root mean square), or 0.38 eV without two partly finished cases. Diamond, SiC, GaN and ZnO were then set aside, as their barriers had been 0.6 to 1.2 eV off in separate checks of changing the contact, and on the other eleven it was 0.30 eV off, against 0.58 eV for predicting none, with barriers that were 0.16 eV too low on average, and nearly 0.4 eV on ZnS, ZnTe and CdTe. The difference between two contacts on one III–V crystal was worse than predicting none, and so was that between two nitrides or other such compounds on Si or Ge. On Ge, counting a later comparison, six of the seven contacts that were calculated under 0.35 eV measure 0.49 to 0.60. The ordered alloys, InAs, GaSb, AlSb, AlP, BP, BAs, BeTe, CdSe, the polar faces of CdS, compound contacts on any of these but Si and Ge, hole barriers, interface energies and the effect of changing the face are unchecked.", "properties": {"electron barrier": {"bar": "missed, with an error in a change of 0.42 eV, against a bar of 0.40 and 1.50 for predicting no change, once two partly finished cases are counted", "least_change_taken_as_resolved": "0.45 eV"}}, "failed": {"a barrier's change between two contacts on one III–V crystal": "an error in a change of 0.22 eV, against a bar of 0.40 and 0.17 for predicting no change", "a barrier's change between two nitrides or other such compounds on Si or Ge": "an error in a change of 0.36 eV, against a bar of 0.40 and 0.26 for predicting no change"}}, "known_limit": "Where our DFT code holds a lanthanide's 4f shell in the core, it uses pslibrary's PAW files with an added f projector. That projector was set by agreement with VASP, so a repeat in VASP isn't wholly independent.", "notes": ["the 4f electrons of Dy are held in the core, as for a trivalent atom", "every interface is clean and at 0 K; the search lets the outer 3 to 4 Å of each crystal mix, which for a reactive metal can take up most or all of the contact, as that may be only 11 Å thick", "the search is short and can miss the lowest arrangement, and the barriers have no image lowering or band bending", "the k-mesh is shifted to leave out the zone's centre, so states at a band's very edge aren't sampled; a negative barrier means that the Fermi level lies in the band, and its size is rough", "VASP supplied the band edges' small steps from the k-mesh to the true extrema, and the spin–orbit shift", "the learned potential was given Y in place of Dy"], "caution": "Some of these results are doubtful; see the notes after them.", "electron_barrier_eV": 0.85, "hole_barrier_eV": 1.55, "hse06_band_gap_eV": 2.41, "interface_energy_J_per_m2": -1.38, "values_are": "means over the cells", "cells_without_a_result": 0, "barrier_standard_error_eV": 0.23, "barrier_standard_error_is": "from these cells' scatter", "chemical_potentials_against_the_elements_eV": {"Be": -0.47, "Te": -0.47, "Dy": 0.0}, "cells": [{"contact_face": "(10-10)", "contact_strains_percent": [3.9, 1.2], "area_angstrom2": 64.1, "formula": "Be32Dy25Te38", "electron_barrier_eV": 0.62, "hole_barrier_eV": 1.79, "interface_energy_J_per_m2": -1.27, "rough_electron_barriers_at_the_semiconductors_upper_and_lower_faces_from_the_field_in_its_middle_eV": [0.79, 0.46], "k_mesh": [6, 2, 1], "largest_force_eV_per_angstrom": 0.08, "relaxation_settled": true, "thickest_mixed_layer_angstrom": 2.9, "contact_atoms": 25, "contact_atoms_over_3.6_angstrom_from_the_semiconductors": 6, "structure_from_the_learned_potential": {"lattice_angstrom": [[4.002, 4.002, 0.0], [-8.005, 8.005, 0.0], [0.837, -4.267, 38.495]], "species": ["Dy", "Dy", "Dy", "Dy", "Dy", "Dy", "Te", "Te", "Dy", "Te", "Dy", "Dy", "Te", "Te", "Te", "Be", "Be", "Be", "Be", "Te", "Te", "Te", "Te", "Be", "Be", "Be", "Be", "Te", "Te", "Te", "Te", "Be", "Be", "Be", "Be", "Te", "Te", "Te", "Te", "Be", "Be", "Be", "Be", "Te", "Te", "Te", "Te", "Be", "Be", "Be", "Be", "Te", "Te", "Te", "Te", "Be", "Be", "Be", "Be", "Te", "Te", "Te", "Te", "Be", "Be", "Be", "Be", "Te", "Te", "Te", "Te", "Be", "Be", "Be", "Dy", "Dy", "Dy", "Dy", "Te", "Be", "Te", "Te", "Te", "Dy", "Dy", "Dy", "Dy", "Dy", "Dy", "Dy", "Dy", "Dy", "Dy", "Dy", "Dy"], "cartesian_positions_angstrom": [[-6.069, 7.809, -17.666], [-3.332, 5.048, -17.303], [-0.597, 2.372, -17.389], [2.636, 3.109, -16.578], [-2.876, 8.657, -16.179], [0.064, 5.731, -16.344], [-4.8, 6.606, -15.06], [-1.737, 3.595, -14.72], [-6.961, 8.687, -14.367], [-4.469, 10.208, -13.631], [1.286, 4.337, -13.301], [-0.344, 8.092, -13.422], [0.011, 1.969, -11.579], [-3.981, 6.324, -11.39], [-0.07, 6.051, -11.267], [-2.004, 2.042, -9.996], [-2.097, 5.981, -9.889], [1.514, 1.96, -9.724], [-5.488, 5.987, -9.649], [2.018, 3.998, -8.587], [-1.997, 7.998, -8.475], [-6.023, 8.001, -8.48], [-1.991, 3.982, -8.516], [0.003, 4.01, -7.091], [3.97, 3.981, -7.052], [-3.978, 3.979, -7.056], [-3.988, 8.044, -7.034], [-0.003, 2.002, -5.691], [0.007, 5.988, -5.67], [-3.999, 6.005, -5.682], [-4.009, 10.017, -5.656], [-6.004, 6.004, -4.245], [2.001, 2.001, -4.245], [2.001, 6.004, -4.245], [-2.001, 6.004, -4.245], [-6.004, 8.005, -2.83], [2.001, 4.002, -2.83], [-2.001, 4.002, -2.83], [-2.001, 8.005, -2.83], [0.0, 8.005, -1.415], [-4.002, 8.005, -1.415], [0.0, 0.0, -1.415], [0.0, 4.002, -1.415], [-4.002, 6.004, 0.0], [-4.002, 10.006, 0.0], [0.0, 2.001, 0.0], [0.0, 6.004, 0.0], [2.001, 6.004, 1.415], [-2.001, 6.004, 1.415], [-2.001, 10.006, 1.415], [2.001, 2.001, 1.415], [-2.001, 4.002, 2.83], [-2.001, 8.005, 2.83], [-6.004, 8.005, 2.83], [2.001, 4.002, 2.83], [0.0, 0.0, 4.245], [0.0, 4.002, 4.245], [-4.002, 4.002, 4.245], [-4.002, 8.005, 4.245], [0.012, 1.972, 5.663], [-0.083, 6.033, 5.656], [-4.018, 6.024, 5.719], [-3.906, 9.976, 5.659], [-5.892, 9.832, 6.972], [-2.075, 2.034, 6.951], [-2.041, 6.168, 7.125], [-1.98, 9.956, 7.192], [2.0, 3.926, 8.179], [-2.096, 4.042, 8.4], [-5.9, 7.992, 8.628], [-2.002, 8.038, 8.816], [0.027, 1.195, 8.692], [-0.021, 3.368, 9.488], [0.096, 7.812, 10.109], [1.972, 5.709, 10.642], [1.342, 1.76, 11.162], [-1.398, 5.382, 11.262], [-1.658, 9.609, 11.61], [-4.372, 11.341, 11.887], [0.186, 7.398, 12.158], [-0.54, 2.919, 13.285], [-5.535, 8.217, 13.544], [-3.299, 5.444, 13.528], [1.435, 4.904, 14.408], [-1.258, 7.434, 14.752], [-3.759, 10.3, 14.812], [0.819, 1.598, 15.869], [-1.839, 4.094, 15.909], [-4.531, 6.792, 15.984], [-2.558, 8.855, 17.876], [2.774, 3.589, 17.877], [0.169, 6.112, 17.837], [-5.902, 8.237, 18.96], [-0.564, 2.877, 19.158], [-3.166, 5.471, 18.945]]}, "structure_relaxed_in_r2scan": {"lattice_angstrom": [[4.002, 4.002, 0.0], [-8.005, 8.005, 0.0], [0.814, -4.253, 38.39]], "species": ["Dy", "Dy", "Dy", "Dy", "Dy", "Dy", "Te", "Te", "Dy", "Te", "Dy", "Dy", "Te", "Te", "Te", "Be", "Be", "Be", "Be", "Te", "Te", "Te", "Te", "Be", "Be", "Be", "Be", "Te", "Te", "Te", "Te", "Be", "Be", "Be", "Be", "Te", "Te", "Te", "Te", "Be", "Be", "Be", "Be", "Te", "Te", "Te", "Te", "Be", "Be", "Be", "Be", "Te", "Te", "Te", "Te", "Be", "Be", "Be", "Be", "Te", "Te", "Te", "Te", "Be", "Be", "Be", "Be", "Te", "Te", "Te", "Te", "Be", "Be", "Be", "Dy", "Dy", "Dy", "Dy", "Te", "Be", "Te", "Te", "Te", "Dy", "Dy", "Dy", "Dy", "Dy", "Dy", "Dy", "Dy", "Dy", "Dy", "Dy", "Dy"], "cartesian_positions_angstrom": [[-6.096, 7.824, -17.673], [-3.364, 5.04, -17.252], [-0.581, 2.372, -17.371], [2.647, 3.116, -16.591], [-2.947, 8.677, -16.169], [0.067, 5.698, -16.257], [-4.864, 6.597, -15.035], [-1.784, 3.512, -14.703], [-7.012, 8.703, -14.44], [-4.55, 10.248, -13.561], [1.19, 4.347, -13.404], [-0.371, 8.078, -13.47], [-0.013, 1.975, -11.53], [-3.947, 6.302, -11.368], [-0.058, 6.058, -11.264], [-1.994, 2.068, -10.021], [-2.052, 5.975, -9.904], [1.536, 1.976, -9.767], [-5.472, 5.993, -9.66], [2.012, 4.012, -8.568], [-1.988, 7.998, -8.467], [-6.008, 8.012, -8.478], [-1.993, 3.989, -8.489], [0.004, 4.008, -7.098], [3.971, 3.981, -7.073], [-3.976, 3.987, -7.059], [-3.98, 8.042, -7.048], [0.0, 1.999, -5.678], [0.007, 5.992, -5.656], [-3.997, 6.01, -5.666], [-4.005, 10.017, -5.647], [-6.004, 6.004, -4.245], [2.001, 2.001, -4.245], [2.001, 6.004, -4.245], [-2.001, 6.004, -4.245], [-6.004, 8.005, -2.83], [2.001, 4.002, -2.83], [-2.001, 4.002, -2.83], [-2.001, 8.005, -2.83], [0.0, 8.005, -1.415], [-4.002, 8.005, -1.415], [0.0, 0.0, -1.415], [0.0, 4.002, -1.415], [-4.002, 6.004, 0.0], [-4.002, 10.006, 0.0], [0.0, 2.001, 0.0], [0.0, 6.004, 0.0], [2.001, 6.004, 1.415], [-2.001, 6.004, 1.415], [-2.001, 10.006, 1.415], [2.001, 2.001, 1.415], [-2.001, 4.002, 2.83], [-2.001, 8.005, 2.83], [-6.004, 8.005, 2.83], [2.001, 4.002, 2.83], [0.0, 0.0, 4.245], [0.0, 4.002, 4.245], [-4.002, 4.002, 4.245], [-4.002, 8.005, 4.245], [0.016, 1.994, 5.611], [-0.086, 6.031, 5.635], [-4.009, 6.018, 5.731], [-3.906, 9.989, 5.642], [-5.903, 9.893, 6.949], [-2.064, 2.042, 6.906], [-2.02, 6.131, 7.185], [-1.983, 9.983, 7.236], [1.955, 3.979, 8.175], [-2.061, 3.967, 8.443], [-5.875, 8.082, 8.552], [-1.981, 8.02, 8.808], [-0.002, 0.979, 9.043], [0.031, 3.361, 9.566], [0.093, 7.709, 10.119], [1.954, 5.691, 10.77], [1.294, 1.755, 11.415], [-1.348, 5.32, 11.347], [-1.515, 9.56, 11.721], [-4.219, 11.148, 11.54], [0.198, 7.357, 12.24], [-0.595, 2.886, 13.391], [-5.579, 8.186, 13.621], [-3.248, 5.426, 13.635], [1.333, 4.958, 14.545], [-1.288, 7.463, 14.784], [-3.79, 10.283, 14.737], [0.791, 1.598, 15.938], [-1.867, 4.106, 16.047], [-4.602, 6.777, 16.052], [-2.659, 8.861, 17.824], [2.757, 3.594, 17.856], [0.164, 6.094, 17.862], [-5.973, 8.298, 18.985], [-0.6, 2.858, 19.162], [-3.165, 5.443, 18.969]]}}, {"contact_face": "(10-10)", "contact_strains_percent": [-1.4, -4.0], "area_angstrom2": 96.1, "formula": "Be48Dy42Te57", "electron_barrier_eV": 1.08, "hole_barrier_eV": 1.32, "interface_energy_J_per_m2": -1.49, "rough_electron_barriers_at_the_semiconductors_upper_and_lower_faces_from_the_field_in_its_middle_eV": [1.31, 0.86], "k_mesh": [4, 4, 1], "largest_force_eV_per_angstrom": 0.178, "relaxation_settled": true, "thickest_mixed_layer_angstrom": 4.4, "contact_atoms": 42, "contact_atoms_over_3.6_angstrom_from_the_semiconductors": 15, "structure_from_the_learned_potential": {"lattice_angstrom": [[4.002, 8.005, 0.0], [-8.005, 8.005, 0.0], [1.652, -4.452, 39.123]], "species": ["Dy", "Dy", "Dy", "Dy", "Dy", "Dy", "Dy", "Dy", "Dy", "Dy", "Te", "Dy", "Be", "Dy", "Dy", "Te", "Te", "Te", "Te", "Te", "Te", "Dy", "Be", "Be", "Be", "Be", "Be", "Te", "Te", "Te", "Te", "Te", "Te", "Be", "Be", "Be", "Be", "Be", "Be", "Te", "Te", "Te", "Te", "Te", "Te", "Be", "Be", "Be", "Be", "Be", "Be", "Te", "Te", "Te", "Te", "Te", "Te", "Be", "Be", "Be", "Be", "Be", "Be", "Te", "Te", "Te", "Te", "Te", "Te", "Be", "Be", "Be", "Be", "Be", "Be", "Te", "Te", "Te", "Te", "Te", "Te", "Be", "Be", "Be", "Be", "Be", "Be", "Te", "Te", "Te", "Te", "Te", "Te", "Be", "Be", "Be", "Be", "Be", "Be", "Te", "Te", "Te", "Te", "Te", "Te", "Be", "Be", "Be", "Be", "Be", "Te", "Be", "Dy", "Dy", "Dy", "Dy", "Dy", "Te", "Te", "Dy", "Te", "Te", "Te", "Dy", "Dy", "Te", "Dy", "Te", "Dy", "Dy", "Dy", "Dy", "Dy", "Dy", "Dy", "Dy", "Dy", "Dy", "Dy", "Dy", "Dy", "Dy", "Dy", "Dy", "Dy", "Dy", "Dy"], "cartesian_positions_angstrom": [[2.698, 6.752, -16.81], [-5.229, 8.734, -16.235], [-2.045, 10.494, -16.016], [-2.862, 3.69, -15.62], [0.114, 5.226, -14.822], [-2.154, 13.871, -15.062], [-0.061, 1.741, -14.702], [-4.63, 11.417, -14.148], [-2.85, 7.482, -13.978], [0.681, 8.732, -13.68], [2.963, 6.472, -13.87], [-1.471, 11.678, -12.718], [-3.313, 13.599, -12.373], [-6.091, 8.112, -12.094], [-1.879, 3.776, -12.033], [1.166, 3.348, -12.118], [-0.58, 6.538, -11.921], [3.055, 8.878, -11.601], [-3.652, 9.814, -11.494], [-4.038, 5.962, -11.318], [-0.027, 9.922, -10.878], [2.328, 5.993, -10.855], [-2.394, 13.819, -10.291], [-5.662, 10.133, -9.968], [-2.072, 6.147, -9.91], [-2.058, 10.01, -9.684], [1.972, 9.894, -9.604], [-6.101, 7.991, -8.743], [-1.848, 4.071, -8.558], [-2.066, 12.095, -8.516], [-5.888, 12.002, -8.496], [-2.048, 7.988, -8.389], [1.954, 7.889, -8.347], [-4.002, 4.045, -7.151], [-4.11, 7.983, -7.12], [-8.005, 8.009, -7.089], [0.102, 4.003, -7.072], [-3.974, 12.022, -7.002], [-0.034, 7.982, -6.965], [0.018, 2.001, -5.688], [0.002, 5.97, -5.635], [-0.0, 10.051, -5.694], [-4.022, 6.002, -5.701], [-4.018, 9.98, -5.68], [-3.981, 14.03, -5.651], [-2.001, 14.008, -4.245], [-6.004, 10.006, -4.245], [2.001, 6.004, -4.245], [-2.001, 2.001, -4.245], [-2.001, 6.004, -4.245], [-2.001, 10.006, -4.245], [-6.004, 8.005, -2.83], [-6.004, 12.007, -2.83], [2.001, 8.005, -2.83], [-2.001, 4.002, -2.83], [-2.001, 8.005, -2.83], [-2.001, 12.007, -2.83], [-4.002, 4.002, -1.415], [-4.002, 8.005, -1.415], [-4.002, 12.007, -1.415], [0.0, 0.0, -1.415], [0.0, 4.002, -1.415], [0.0, 8.005, -1.415], [-4.002, 6.004, 0.0], [-4.002, 10.006, 0.0], [-4.002, 14.008, 0.0], [0.0, 2.001, 0.0], [0.0, 6.004, 0.0], [0.0, 10.006, 0.0], [-2.001, 2.001, 1.415], [-2.001, 6.004, 1.415], [-2.001, 10.006, 1.415], [-6.004, 6.004, 1.415], [-6.004, 10.006, 1.415], [2.001, 6.004, 1.415], [-2.001, 4.002, 2.83], [-2.001, 8.005, 2.83], [-2.001, 12.007, 2.83], [-6.004, 8.005, 2.83], [-6.004, 12.007, 2.83], [2.001, 8.005, 2.83], [0.0, 0.0, 4.245], [0.0, 4.002, 4.245], [0.0, 8.005, 4.245], [-4.002, 4.002, 4.245], [-4.002, 8.005, 4.245], [-4.002, 12.007, 4.245], [-0.003, 2.027, 5.686], [-0.006, 5.969, 5.672], [0.03, 10.036, 5.675], [-4.001, 5.976, 5.646], [-4.034, 10.03, 5.67], [-4.0, 13.989, 5.664], [-5.982, 5.99, 7.039], [-2.03, 5.885, 7.058], [-2.004, 10.081, 7.009], [2.004, 5.952, 7.07], [-6.028, 10.05, 7.138], [-1.98, 2.087, 7.152], [-2.033, 7.985, 8.304], [-6.04, 7.961, 8.427], [2.001, 7.982, 8.392], [2.003, 4.035, 8.637], [-1.968, 12.04, 8.568], [-1.951, 4.054, 8.701], [-4.005, 8.647, 9.493], [-0.054, 8.682, 9.445], [-3.96, 11.241, 9.653], [0.019, 11.233, 9.682], [-3.948, 9.843, 11.124], [0.011, 1.747, 11.215], [-0.055, 9.818, 11.112], [-2.005, 7.838, 11.398], [-5.818, 7.828, 11.434], [1.779, 7.822, 11.353], [-5.926, 11.727, 11.739], [-2.014, 11.645, 11.93], [-4.017, 13.988, 12.407], [-3.962, 5.784, 12.889], [-2.099, 3.568, 11.992], [-0.023, 5.84, 12.96], [-4.206, 9.712, 13.521], [-0.203, 9.498, 13.5], [-2.378, 7.505, 14.97], [-2.268, 14.127, 14.967], [-0.84, 2.553, 14.945], [1.901, 7.76, 15.256], [-5.286, 12.783, 15.856], [-6.193, 9.458, 16.185], [0.37, 11.801, 15.613], [-0.355, 5.164, 16.518], [-2.841, 11.064, 16.391], [-3.666, 14.62, 17.927], [-1.376, 1.961, 18.08], [-4.047, 6.439, 17.787], [-6.108, 11.802, 18.804], [-0.669, 8.458, 17.706], [-3.06, 16.686, 20.563], [-1.478, 4.993, 19.92], [-3.863, 9.493, 19.064], [1.539, 6.951, 19.996], [-0.845, 11.47, 19.561], [-4.472, 6.926, 21.516], [1.197, 3.566, 22.204], [-1.35, 8.343, 20.95], [-3.669, 13.248, 20.99], [1.992, 9.934, 21.571]]}, "structure_relaxed_in_r2scan": {"lattice_angstrom": [[4.002, 8.005, 0.0], [-8.005, 8.005, 0.0], [1.82, -4.367, 38.902]], "species": ["Dy", "Dy", "Dy", "Dy", "Dy", "Dy", "Dy", "Dy", "Dy", "Dy", "Te", "Dy", "Be", "Dy", "Dy", "Te", "Te", "Te", "Te", "Te", "Te", "Dy", "Be", "Be", "Be", "Be", "Be", "Te", "Te", "Te", "Te", "Te", "Te", "Be", "Be", "Be", "Be", "Be", "Be", "Te", "Te", "Te", "Te", "Te", "Te", "Be", "Be", "Be", "Be", "Be", "Be", "Te", "Te", "Te", "Te", "Te", "Te", "Be", "Be", "Be", "Be", "Be", "Be", "Te", "Te", "Te", "Te", "Te", "Te", "Be", "Be", "Be", "Be", "Be", "Be", "Te", "Te", "Te", "Te", "Te", "Te", "Be", "Be", "Be", "Be", "Be", "Be", "Te", "Te", "Te", "Te", "Te", "Te", "Be", "Be", "Be", "Be", "Be", "Be", "Te", "Te", "Te", "Te", "Te", "Te", "Be", "Be", "Be", "Be", "Be", "Te", "Be", "Dy", "Dy", "Dy", "Dy", "Dy", "Te", "Te", "Dy", "Te", "Te", "Te", "Dy", "Dy", "Te", "Dy", "Te", "Dy", "Dy", "Dy", "Dy", "Dy", "Dy", "Dy", "Dy", "Dy", "Dy", "Dy", "Dy", "Dy", "Dy", "Dy", "Dy", "Dy", "Dy", "Dy"], "cartesian_positions_angstrom": [[2.631, 6.74, -16.747], [-5.168, 8.706, -16.258], [-1.954, 10.549, -16.001], [-2.833, 3.73, -15.524], [0.061, 5.22, -14.762], [-2.227, 13.943, -15.045], [-0.01, 1.722, -14.671], [-4.607, 11.364, -14.162], [-2.854, 7.358, -14.01], [0.705, 8.751, -13.718], [2.962, 6.45, -13.844], [-1.397, 11.799, -12.819], [-3.32, 13.607, -12.367], [-6.067, 8.066, -12.069], [-1.876, 3.786, -12.096], [1.185, 3.353, -12.127], [-0.561, 6.559, -11.869], [3.062, 8.87, -11.588], [-3.624, 9.791, -11.54], [-4.023, 5.959, -11.247], [-0.052, 9.979, -10.914], [2.296, 5.989, -10.876], [-2.391, 13.783, -10.292], [-5.663, 10.151, -10.019], [-2.035, 6.129, -9.895], [-2.079, 9.992, -9.711], [1.946, 9.911, -9.645], [-6.095, 7.999, -8.714], [-1.856, 4.054, -8.53], [-2.067, 12.069, -8.493], [-5.883, 12.0, -8.498], [-2.04, 7.99, -8.38], [1.938, 7.916, -8.358], [-3.992, 4.038, -7.143], [-4.105, 7.986, -7.127], [-8.011, 8.017, -7.103], [0.103, 3.995, -7.078], [-3.979, 12.018, -7.008], [-0.032, 7.988, -6.974], [0.016, 1.999, -5.676], [0.006, 5.973, -5.631], [-0.003, 10.045, -5.675], [-4.021, 6.005, -5.687], [-4.018, 9.982, -5.667], [-3.988, 14.032, -5.649], [-2.001, 14.008, -4.245], [-6.004, 10.006, -4.245], [2.001, 6.004, -4.245], [-2.001, 2.001, -4.245], [-2.001, 6.004, -4.245], [-2.001, 10.006, -4.245], [-6.004, 8.005, -2.83], [-6.004, 12.007, -2.83], [2.001, 8.005, -2.83], [-2.001, 4.002, -2.83], [-2.001, 8.005, -2.83], [-2.001, 12.007, -2.83], [-4.002, 4.002, -1.415], [-4.002, 8.005, -1.415], [-4.002, 12.007, -1.415], [0.0, 0.0, -1.415], [0.0, 4.002, -1.415], [0.0, 8.005, -1.415], [-4.002, 6.004, 0.0], [-4.002, 10.006, 0.0], [-4.002, 14.008, 0.0], [0.0, 2.001, 0.0], [0.0, 6.004, 0.0], [0.0, 10.006, 0.0], [-2.001, 2.001, 1.415], [-2.001, 6.004, 1.415], [-2.001, 10.006, 1.415], [-6.004, 6.004, 1.415], [-6.004, 10.006, 1.415], [2.001, 6.004, 1.415], [-2.001, 4.002, 2.83], [-2.001, 8.005, 2.83], [-2.001, 12.007, 2.83], [-6.004, 8.005, 2.83], [-6.004, 12.007, 2.83], [2.001, 8.005, 2.83], [0.0, 0.0, 4.245], [0.0, 4.002, 4.245], [0.0, 8.005, 4.245], [-4.002, 4.002, 4.245], [-4.002, 8.005, 4.245], [-4.002, 12.007, 4.245], [-0.002, 2.02, 5.68], [-0.008, 5.964, 5.68], [0.045, 10.03, 5.647], [-4.002, 5.979, 5.644], [-4.034, 10.023, 5.643], [-4.004, 14.001, 5.67], [-5.979, 5.98, 7.06], [-2.038, 5.894, 7.083], [-1.993, 10.072, 6.966], [2.001, 5.96, 7.106], [-6.026, 10.03, 7.134], [-1.971, 2.073, 7.156], [-2.024, 8.013, 8.296], [-6.028, 7.96, 8.451], [1.997, 7.987, 8.433], [2.012, 4.01, 8.622], [-1.983, 11.981, 8.505], [-1.988, 4.035, 8.703], [-3.97, 8.593, 9.508], [-0.069, 8.634, 9.472], [-3.935, 11.293, 9.676], [-0.04, 11.319, 9.742], [-3.624, 9.836, 11.101], [0.024, 1.75, 11.348], [-0.381, 9.832, 11.105], [-1.993, 7.67, 11.447], [-5.748, 7.881, 11.464], [1.718, 7.857, 11.414], [-5.85, 11.736, 11.712], [-2.041, 11.732, 12.175], [-4.007, 14.065, 12.341], [-3.948, 5.793, 12.93], [-2.19, 3.52, 11.973], [-0.004, 5.746, 12.928], [-4.207, 9.714, 13.498], [-0.177, 9.45, 13.494], [-2.416, 7.526, 15.06], [-2.313, 14.15, 14.967], [-0.932, 2.524, 14.986], [1.869, 7.711, 15.28], [-5.258, 12.793, 15.849], [-6.245, 9.466, 16.228], [0.275, 11.855, 15.562], [-0.4, 5.157, 16.444], [-2.84, 11.058, 16.396], [-3.594, 14.566, 17.925], [-1.409, 2.063, 18.088], [-3.986, 6.406, 17.857], [-6.142, 11.861, 18.702], [-0.695, 8.38, 17.74], [-2.987, 16.722, 20.423], [-1.371, 5.076, 19.858], [-3.87, 9.534, 18.974], [1.58, 7.0, 19.849], [-0.871, 11.47, 19.512], [-4.468, 6.96, 21.432], [1.238, 3.571, 22.066], [-1.381, 8.344, 20.874], [-3.725, 13.302, 20.939], [2.05, 9.883, 21.457]]}}], "notes_on_the_results": {"notes": ["in cells 1 and 2 the two interfaces together are rich in the semiconductor's anions, as the search could choose among a face's endings and add atoms; a real contact with fewer to draw on could have another barrier", "the chemical potentials given are in the middle of the range that the two crystals allow; the search could add or remove atoms at those, as if from a reservoir, and the interface energy includes what that gained; had the two crystals been their only source, with pure elements left over, the same cells would give about −1.0 J/m², or less if those elements reacted in turn", "in all of its cells the two crystals have mixed, so the interface isn't abrupt: the barrier there is that of the mixed layer found, and not of the contact's own crystal and face, and the interface energy includes the heat of that reaction, as far as this thin cell and short search let it go", "in cell 2 the thin contact has sheared, changed its structure or lost its order, as most atoms in its middle have left its crystal's sites, and the interface energy includes what that gained"]}, "run_times": ["structure search with the learned potential PET-MAD, 2 runs (95 to 147 atoms): 398 to 616 s each on 16 vCPUs (AMD EPYC).", "r²SCAN relaxation in our DFT code, 2 runs (95 to 147 atoms): 79 to 401 s each on 16 vCPUs (AMD EPYC, Intel Xeon).", "r²SCAN single point in our DFT code (95 atoms): 437 s on 16 vCPUs (Intel Xeon).", "r²SCAN single point in our DFT code (147 atoms): 217 s on 60 vCPUs (AMD EPYC)."]}